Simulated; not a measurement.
{"formula": "LiScO2", "space_group": "I4_1/amd", "property": "point defect", "of": {"defect": "Zr on Sc's site"}, "method": {"name": "DD-RSH-CAM supercell at one k-point, with the atoms held where r²SCAN left them after a search in PBEsol, and corrected for its size", "program": "VASP 6.6.1, with our DFT code for the band gap and the permittivities, and pydefect 0.10.1 for the correction", "known_error": "Seventeen donors' levels were 0.19 eV from measured ones on average, but the six deeper than 0.1 eV were 0.4 off and the worst 1.7."}, "notes": ["Charges from +1 to −3 were calculated, in a supercell of 96 atoms whose images lie 10.0 Å apart. There, at one mean-value k-point, away from Γ, VASP relaxed 21 defect structures with PBEsol, and then, with r²SCAN, the best at each charge that the defect held. A relaxation stops, often at its first step in the second functional, once it is predicted to gain under 4 meV more in the first or 8 meV in the second, and that gain is counted. One that runs out of steps may have up to 50 meV left. The size correction (after Kumagai and Oba) uses a static permittivity of 17 to 35 by axis.", "Each charge's spin was chosen at a k-point that splits degenerate levels, and in PBEsol unless another came close there, so a higher one may be the true one. Only the nearest neighbours are listed, so longer bonds may be left out.", "The remaining notes are on the crystal's structure and ground state.", "The gap in r²SCAN is typically 20 to 30% too narrow, by our tests."], "caution": "Some of these results are doubtful; see the notes after them.", "values": {"host_band_gap_eV": 7.45, "stable_charges": [1, 0, -1, -2], "transition_levels": [{"charges": "+1/0", "above_valence_band_eV": 6.58, "below_conduction_band_eV": 0.87}, {"charges": "0/-1", "above_valence_band_eV": 7.01, "below_conduction_band_eV": 0.44}, {"charges": "-1/-2", "above_valence_band_eV": 7.24, "below_conduction_band_eV": 0.21}]}, "structure": {"origin_choice": 2, "cell": {"a": 4.18, "c": 9.277}, "sites": [["Li", "4a", 0, 0.75, 0.125], ["Sc", "4b", 0, 0.25, 0.375], ["O", "8e", 0, 0.25, 0.1461]], "relaxed_in": "r²SCAN", "starting_structure": "a calculated one from the Materials Project"}, "ground_state": {"method": "r²SCAN", "program": "our DFT code", "energy_above_hull_meV_per_atom": 0, "magnetic_order": "none"}, "notes_on_the_results": {"notes": ["VASP then ran DD-RSH-CAM on five of the defect's structures and on the perfect cell, with the atoms held. Those are the states that were stable in r²SCAN or might become so, with any other spin that lay lowest in PBEsol but that neither of the two could hold, and the hybrid hasn't tested any other charge. The valence-band top is the perfect cell's highest level, moved by r²SCAN's step from its k-point to the true top, and the gap of 7.5 eV is DD-RSH-CAM's by our DFT code. DD-RSH-CAM's share of exact exchange falls from 100% at short range to 25% at long range, which is the inverse of the crystal's electronic permittivity, and is half way between at 0.3 Å.", "As the Fermi level rises through the gap, the defect's charge goes from +1 to 0, then −1, then −2. (+1/0) lies 6.58 eV above the valence-band top and 0.87 eV below the conduction-band bottom. (0/−1) lies 7.01 eV above the valence-band top and 0.44 eV below the conduction-band bottom. (−1/−2) lies 7.24 eV above the valence-band top and 0.21 eV below the conduction-band bottom.", "Counting from the valence-band top, the study from r²SCAN's energies, in HSE06's gap of 5.8 eV, has (+1/0) at 5.11 eV; (0/−1) unsettled at 5.49 eV; (−1/−2) at 5.65 eV. That puts (+1/0) 0.65 eV and (−1/−2) 0.11 eV below HSE06's conduction-band bottom. That study's energy at a charge of 0 isn't plain r²SCAN's, whose self-interaction tends to spread a carrier. The trapped electron's energy is taken from its orbital, as calculated in the same structure without that carrier.", "At a charge of +1, it has 6 O at 2.08 to 2.12 Å, where Sc had 6 O at 2.11 Å. At a charge of 0, with one unpaired electron and 63% of the atoms' spin on one Zr, it has 6 O at 2.09 to 2.23 Å, where Sc had 6 O at 2.11 Å. At a charge of −1, it has 6 O at 2.10 to 2.25 Å, where Sc had 6 O at 2.11 Å. At a charge of −2, with one unpaired electron and 48% of the atoms' spin on one Zr, it has 6 O at 2.13 to 2.29 Å, where Sc had 6 O at 2.11 Å.", "At a charge of −2, DD-RSH-CAM leaves a force of 0.8 eV/Å, net of any in the perfect cell, on an atom, so that state might gain up to some tenths of an eV by relaxing. With self-interaction taken out, the study in r²SCAN traps an electron 0.65 eV from the conduction-band bottom, at a charge of 0. Methods can differ by half an eV or more on such a carrier, even on one structure.", "Where Zr has a partly filled d or f shell, its levels are less sure, since its structures and spins come from semilocal functionals, and a hybrid too can misplace such a shell. That near the conduction-band bottom, and at so high a charge, (−1/−2) may not lie in the gap at all, given the error of the correction for the cell's size.", "The charge −1 is stable by only 0.12 eV, which is within this method's error, so it may not be stable at all. In the study in r²SCAN, the last electron at a charge of −1 and −2 is bound hardly more deeply, if at all, than one that traps itself in the perfect crystal, which gains 0.19 eV with its self-interaction avoided. So it may belong or pass to the host, and those charges may not be stable. In our tests on nine oxides of Zn, Cd or main-group metals, DD-RSH-CAM's gap was always wider than the measured one, by 0.7 eV on average. So this gap may be too wide, and levels may lie nearer one edge or both than is given.", "The remaining notes are on the crystal's structure and ground state.", "Learned potentials relaxed some other structures of this formula and put them higher, and DFT didn't calculate them, so one may still be lower."]}, "run_times": {"this_property": ["Our DFT code, r²SCAN DFPT permittivity and Born charges with their ground state (8 atoms, 128 k-points, further k-points of its own for the field's response): 12 s on 4 vCPUs (Intel Xeon Platinum 8259CL).", "Our DFT code, RPA@r²SCAN dielectric matrix at one q-point with its ground state (8 atoms, 9 k-points, 728 empty bands, 150 eV screening cutoff): 11 s on 4 vCPUs (Intel Xeon).", "Our DFT code, DD-RSH-CAM single point (8 atoms, 75 k-points): 11 s on 16 vCPUs (Intel Xeon).", "Our DFT code, DD-RSH-CAM's screened stand-in single point with band energies (8 atoms, 75 k-points, bands at 2 k-points): 22 s on 16 vCPUs (Intel Xeon).", "Our DFT code, r²SCAN single point (8 atoms, 128 k-points): 4 s on 4 vCPUs (Intel Xeon 6975P-C).", "Our DFT code, HSE06 single point with band energies (8 atoms, 75 k-points, bands at 2 k-points): 14 s on 16 vCPUs (Intel Xeon).", "Our DFT code, r²SCAN single point with band energies (8 atoms, 245 k-points, bands at 4 k-points): 10 s on 4 vCPUs (Intel Xeon).", "Our DFT code, r²SCAN DFPT Γ-point phonons, permittivity and Born charges with their ground state (8 atoms, 128 k-points, further k-points of its own for the field's response): 22 s on 4 vCPUs (AMD EPYC).", "pydefect, finite-size charge corrections, 29 runs: 1 to 8 s each on 4 vCPUs (AMD EPYC), summing to 96 s.", "Its runs, timed or not, include those on the perfect crystal, and the semilocal search for the defect's structures."]}}